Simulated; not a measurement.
{"formula": "BaNiSi", "space_group": "Pnma", "property": "optical response and colour of a metal", "method": {"name": "r²SCAN", "program": "dft", "known_error": "In our tests on 21 metals, its reflectance near 633 nm missed the measured one by 4 percentage points in the median, but by 19 to 28 in copper, TiN and AuAl₂, and in an earlier test by 38 in VN."}, "notes": ["The spectrum is that of independent particles, without local fields or spin–orbit coupling. The free electrons' damping isn't calculated, but taken as 0.1 eV. The transitions between bands are smeared by 0.1 eV, and their lifetimes, which would smooth peaks and dips, are left out.", "A reflectance is a flat surface's at normal incidence, and the colour is that of its mirror reflection in daylight. They and ε are means over polarisations. The film is free-standing and has that mean ε, and the sunlight is AM1.5G. The sphere is far smaller than the wavelength, and a value for a range is a mean over photon energy.", "The lowest plasmon is taken as the first energy at which ε₁ rises through zero with an ε₂ under 2, or under 5 if that zero is sharp. The strongest peak of energy loss can lie far higher. Over 8 eV ε₁ often grazes zero, so the plasmon can be many eV wide, and another zero could have counted. Its energy hasn't been tested against measurement."], "values": {"unscreened_plasma_energy_of_free_electrons_eV": 1.85, "least_unscreened_plasma_energy_over_polarisations_eV": 1.4, "polarisation_of_plasmon_and_onset": "along b", "lowest_plasmon_eV": 10.55, "interband_onset_eV": null, "reflectance_percent": {"450 nm": 37, "550 nm": 43, "633 nm": 45, "650 nm": 46}, "permittivity_at_633_nm": {"ε1": 0.47, "ε2": 9.7}, "interband_ε2": {"0.5 eV": 43, "0.75 eV": 49, "1 eV": 31, "1.25 eV": 15, "1.5 eV": 11, "2 eV": 9.4, "3 eV": 7.8, "5 eV": 5.2}, "colour_CIELAB": {"L*": 71, "a*": 0, "b*": 7, "C*": 7}, "sunlight_absorbed_by_an_opaque_piece_percent": 52, "daylight_through_a_10_nm_film_percent": 44, "width_of_hyperbolic_range_eV": 0.0, "absorption_of_a_small_sphere_in_water_um2_per_um3": {"400 to 700 nm": 24, "700 to 1350 nm": 7.9}, "mean_interband_ε2_from_800_to_2500_nm": 30}, "structure": {"cell": {"a": 6.02, "b": 4.107, "c": 11.966}, "sites": [["Ba", "4c", 0.1149, 0.25, 0.1503], ["Ni", "4c", 0.095, 0.25, 0.4579], ["Si", "4c", 0.3786, 0.25, 0.887]], "relaxed_in": "r²SCAN", "starting_structure": "a guess, made by putting other elements into another crystal's structure, and relaxing or resizing it with learned potentials"}, "ground_state": {"method": "r²SCAN", "program": "dft", "energy_above_hull_meV_per_atom": 13, "magnetic_order": "none"}, "notes_on_the_results": {"notes": ["The free electrons' plasma energy is 1.85 eV (1.4 along a, 2.3 along b and 1.7 along c). The plasmon is given for light polarised along b, where the crystal conducts best. That polarisation's ε₁ first rises through zero at 0.24 eV, but with an ε₂ of 73 that is too damped to count as a plasmon. The lowest zero that is sharp, or has little loss, is the plasmon at 10.55 eV.", "Up to 8 eV, the mean ε₂ of the transitions between bands has a local peak of 54 at 0.6 eV. For light polarised along b, the ε₂ of the transitions between bands is already over 1 at 0.3 eV, the lowest energy that is looked at, so no onset is given. A clear window, in which it stays under 1 just above the plasmon, is looked for only where the plasmon lies under 5 eV.", "At 633 nm, by axis, ε is 4.7 + 9.6i along a, −7.9 + 9.5i along b and 4.6 + 9.9i along c. Depending on the polarisation, it reflects 36% along a, 64% along b and 36% along c, a contrast of 28 points.", "The absorption of a small sphere of it in water has no strong, clear peak between 0.5 and 5 eV, but rises to 59 μm² per μm³ by 5 eV. The sphere's plasmon needs ε₁ near −3.5 and a small ε₂.", "From 0.69 eV to 2.86 eV, ε₁ is negative for one polarisation and positive for another, and that is the widest of several such stretches. But to count as hyperbolic it has to be larger in size than ε₂ in both, and no such range is 0.05 eV wide. Within that stretch it comes nearest at 1.44 eV, where ε is 6.4 + 10i along a, −12 + 15i along b and −0.66 + 9.0i along c.", "The remaining notes are on the crystal's structure and ground state.", "The crystal lies 13 meV per atom above another structure of this formula, one from our own calculations in space group C2/m."]}, "run_times": {"this_property": ["r²SCAN single point with independent-particle optics (12 atoms, 216 k-points, 108-point k-mesh for the optics, 188 bands, k·p interpolation between the k-points): 2.3 min on 4 vCPUs (AMD EPYC)."]}}